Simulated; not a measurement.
{"formula": "Lu3TlN", "space_group": "Pm-3m", "property": "electric field gradients and quadrupole couplings", "method": {"name": "r²SCAN", "program": "dft", "known_error": "In our tests on 74 crystals, 83 quadrupole couplings of various elements lay typically 10% from the measured ones, and within 25% four times in five, though small ones can be far off."}, "notes": ["The gradients are for atoms at rest. Vzz is the tensor's principal value of largest size. A coupling is the size of eQVzz/h, for the isotope's tabulated quadrupole moment Q (Stone, IAEA, INDC(NDS)-0833, 2021).", "Spin–orbit coupling is left out, which can move the gradients at and beside Lu and Tl. In our tests it moved some heavy elements' by next to nothing, and Bi's in Bi₂Se₃ by over half."], "structure": {"cell": {"a": 4.655}, "sites": [["Lu", "3c", 0, 0.5, 0.5], ["Tl", "1a", 0, 0, 0], ["N", "1b", 0.5, 0.5, 0.5]], "relaxed_in": "r²SCAN", "starting_structure": "a calculated one, made by putting other elements into a structure from the Materials Project or the Crystallography Open Database and relaxing it with the learned potential PET-OMat"}, "values": {"sites": {"Lu": {"Vzz_1e21_V_per_m2": -37.5, "asymmetry": 0.0, "Vzz_axis": "along ⟨100⟩ (towards a neighbouring N)", "isotope": "175Lu", "quadrupole_coupling_size_MHz": 3162, "highest_NQR_line_MHz": 677}, "Tl": {"Vzz_1e21_V_per_m2": 0.0}, "N": {"Vzz_1e21_V_per_m2": 0.0}}}, "ground_state": {"method": "r²SCAN", "program": "dft", "energy_above_hull_meV_per_atom": 0, "magnetic_order": "none"}, "notes_on_the_results": {"notes": ["Among the atoms of Lu, Vzz lies along 3 different directions."]}, "run_times": {"this_property": ["r²SCAN single point with electric field gradients, 2 runs (5 atoms): 22 s (2,048 k-points) and 31 s (4,000 k-points) on 4 vCPUs (Intel Xeon)."]}}